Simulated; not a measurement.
{"material": "amorphous SmTaO₄ on GaN", "family": "amorphous insulators on GaN and silicon carbide", "design": {"channel": "GaN", "host": "Ta", "guest": "Sm", "share": 0.5, "nitrogen": 0}, "what": "one periodic stack of amorphous SmTaO₄ and GaN(0001), with two interfaces", "formula": "Ga120Sm17Ta17H18N120O77", "method": "Quenched from the melt with the learned potential PET-MAD, and partly relaxed in r²SCAN (our DFT code) with the channel's inner planes held. The barriers use this stack's line-up, HSE06 edges for the channel, and dielectric-dependent PBE0 edges for the vibrating glass. The channel is two mirrored halves, whose backs are capped with hydrogen and face each other across a gap.", "check_against_measurements": {"summary": "Barriers for holes were compared with 18 photoemission values from three groups, mostly of simple oxides on GaN. A change of insulator within one group's values was 0.63 eV off, against 1.03 eV for predicting no change, but among the metal oxides alone it was hardly better than predicting no change. Barriers for electrons failed the same check (1.6 eV off, no better than no change), and oxynitrides, the interface's own dipole and the other properties are unchecked.", "properties": {"barrier for holes": {"bar": "missed, with an error in a change of 0.63 eV, where 0.5 was allowed and predicting no change gives 1.03", "least_change_taken_as_resolved": "0.65 eV"}}, "failed": {"barrier for electrons": "an error in a change of 1.63 eV, against a bar of 0.50 and 1.60 for predicting no change"}}, "caveats": ["The learned potential treated Sm as Y. DFT has Sm with its 4f shell in the core, so the edges leave out any 4f levels.", "The hybrid's gaps of these glasses can miss those of real films by about 2 eV either way. Silica's is 9.9 eV against a measured 8.9 (Afanas'ev and Stesmans, 2000), and MgO's barriers on GaN are 2.3 eV for holes and 0.1 for electrons, against a measured 1.2 and 2.8 (Supardan and colleagues, 2019)."], "caution": "Some of these results are doubtful; see the notes after them.", "against_photoemission": "This very pair wasn't compared. In the check's Ta₂O₅ on GaN, the insulator's conduction edge over the channel's valence edge is 0.78 eV above one group's measured value, and the barrier for holes is 0.44 eV above one group's measured value. This design may miss by another amount.", "quench_ps": 13.8, "barriers_ev": {"electrons": 1.266, "holes": 1.333}, "r2scan_gap_at_one_k_point_ev": 2.408, "largest_force_left_ev_angstrom": 0.052, "structure_from_learned_potential": {"lattice_angstrom": [[9.567, 5.524, 0.0], [-9.567, 5.524, 0.0], [0.0, 0.0, 45.203]], "sites_fractional": [["Ga", 0.9974, 0.4952, 0.6188], ["Ga", 0.1615, 0.8301, 0.6189], ["Ga", 0.998, 0.9948, 0.6228], ["Ga", 0.1671, 0.3289, 0.6227], ["Ga", 0.3338, 0.6686, 0.6172], ["Ga", 0.3395, 0.1657, 0.6186], ["Ga", 0.5019, 0.4951, 0.6197], ["Ga", 0.6594, 0.8239, 0.6229], ["Ga", 0.5011, 0.9981, 0.6212], ["Ga", 0.6659, 0.3302, 0.6208], ["Ga", 0.8281, 0.6614, 0.6198], ["Ga", 0.8294, 0.1595, 0.6221], ["N", 0.1633, 0.6629, 0.6055], ["N", 0.332, 0.9936, 0.6064], ["N", 0.1667, 0.1627, 0.6075], ["N", 0.3326, 0.4974, 0.6075], ["N", 0.5006, 0.8338, 0.6058], ["N", 0.503, 0.3322, 0.6048], ["N", 0.6641, 0.6638, 0.6059], ["N", 0.8301, 0.9924, 0.6082], ["N", 0.667, 0.165, 0.6066], ["N", 0.8322, 0.4963, 0.6064], ["N", 0.9951, 0.8292, 0.6063], ["N", 0.9994, 0.328, 0.6075], ["Ga", 0.166, 0.6663, 0.5625], ["Ga", 0.3338, 0.999, 0.5631], ["Ga", 0.1661, 0.1659, 0.5639], ["Ga", 0.333, 0.4987, 0.5635], ["Ga", 0.5014, 0.8345, 0.563], ["Ga", 0.501, 0.3336, 0.5625], ["Ga", 0.6663, 0.6671, 0.5632], ["Ga", 0.8328, 0.9985, 0.5644], ["Ga", 0.6671, 0.1667, 0.5636], ["Ga", 0.8327, 0.4994, 0.5631], ["Ga", 0.999, 0.8333, 0.5632], ["Ga", 0.9998, 0.3318, 0.5638], ["N", 0.0, 0.5, 0.5491], ["N", 0.1667, 0.8333, 0.5491], ["N", 0.0, 0.0, 0.5491], ["N", 0.1667, 0.3333, 0.5491], ["N", 0.3333, 0.6667, 0.5491], ["N", 0.3333, 0.1667, 0.5491], ["N", 0.5, 0.5, 0.5491], ["N", 0.6667, 0.8333, 0.5491], ["N", 0.5, 0.0, 0.5491], ["N", 0.6667, 0.3333, 0.5491], ["N", 0.8333, 0.6667, 0.5491], ["N", 0.8333, 0.1667, 0.5491], ["Ga", 0.0, 0.5, 0.5058], ["Ga", 0.1667, 0.8333, 0.5058], ["Ga", 0.0, 0.0, 0.5058], ["Ga", 0.1667, 0.3333, 0.5058], ["Ga", 0.3333, 0.6667, 0.5058], ["Ga", 0.3333, 0.1667, 0.5058], ["Ga", 0.5, 0.5, 0.5058], ["Ga", 0.6667, 0.8333, 0.5058], ["Ga", 0.5, 0.0, 0.5058], ["Ga", 0.6667, 0.3333, 0.5058], ["Ga", 0.8333, 0.6667, 0.5058], ["Ga", 0.8333, 0.1667, 0.5058], ["N", 0.1667, 0.6667, 0.4916], ["N", 0.3333, 1.0, 0.4916], ["N", 0.1667, 0.1667, 0.4916], ["N", 0.3333, 0.5, 0.4916], ["N", 0.5, 0.8333, 0.4916], ["N", 0.5, 0.3333, 0.4916], ["N", 0.6667, 0.6667, 0.4916], ["N", 0.8333, 1.0, 0.4916], ["N", 0.6667, 0.1667, 0.4916], ["N", 0.8333, 0.5, 0.4916], ["N", 0.0, 0.8333, 0.4916], ["N", 1.0, 0.3333, 0.4916], ["Ga", 0.1667, 0.6667, 0.4483], ["Ga", 0.3333, 1.0, 0.4483], ["Ga", 0.1667, 0.1667, 0.4483], ["Ga", 0.3333, 0.5, 0.4483], ["Ga", 0.5, 0.8333, 0.4483], ["Ga", 0.5, 0.3333, 0.4483], ["Ga", 0.6667, 0.6667, 0.4483], ["Ga", 0.8333, 1.0, 0.4483], ["Ga", 0.6667, 0.1667, 0.4483], ["Ga", 0.8333, 0.5, 0.4483], ["Ga", 0.0, 0.8333, 0.4483], ["Ga", 1.0, 0.3333, 0.4483], ["N", 0.0, 0.5, 0.4342], ["N", 0.1667, 0.8333, 0.4342], ["N", 0.0, 0.0, 0.4342], ["N", 0.1667, 0.3333, 0.4342], ["N", 0.3333, 0.6667, 0.4342], ["N", 0.3333, 0.1667, 0.4342], ["N", 0.5, 0.5, 0.4342], ["N", 0.6667, 0.8333, 0.4342], ["N", 0.5, 0.0, 0.4342], ["N", 0.6667, 0.3333, 0.4342], ["N", 0.8333, 0.6667, 0.4342], ["N", 0.8333, 0.1667, 0.4342], ["Ga", 0.0, 0.5, 0.3909], ["Ga", 0.1667, 0.8333, 0.3909], ["Ga", 0.0, 0.0, 0.3909], ["Ga", 0.1667, 0.3333, 0.3909], ["Ga", 0.3333, 0.6667, 0.3909], ["Ga", 0.3333, 0.1667, 0.3909], ["Ga", 0.5, 0.5, 0.3909], ["Ga", 0.6667, 0.8333, 0.3909], ["Ga", 0.5, 0.0, 0.3909], ["Ga", 0.6667, 0.3333, 0.3909], ["Ga", 0.8333, 0.6667, 0.3909], ["Ga", 0.8333, 0.1667, 0.3909], ["N", 0.1667, 0.6667, 0.3767], ["N", 0.3333, 1.0, 0.3767], ["N", 0.1667, 0.1667, 0.3767], ["N", 0.3333, 0.5, 0.3767], ["N", 0.5, 0.8333, 0.3767], ["N", 0.5, 0.3333, 0.3767], ["N", 0.6667, 0.6667, 0.3767], ["N", 0.8333, 1.0, 0.3767], ["N", 0.6667, 0.1667, 0.3767], ["N", 0.8333, 0.5, 0.3767], ["N", 0.0, 0.8333, 0.3767], ["N", 1.0, 0.3333, 0.3767], ["H", 0.3333, 1.0, 0.3542], ["H", 0.1667, 0.1667, 0.3542], ["H", 0.3333, 0.5, 0.3542], ["H", 0.5, 0.8333, 0.3542], ["H", 0.6667, 0.6667, 0.3542], ["H", 0.6667, 0.1667, 0.3542], ["H", 0.8333, 0.5, 0.3542], ["H", 0.0, 0.8333, 0.3542], ["H", 1.0, 0.3333, 0.3542], ["Ga", 0.0029, 0.508, 0.9998], ["Ga", 0.1675, 0.8376, 0.0], ["Ga", 0.0007, 0.0025, 0.0029], ["Ga", 0.1697, 0.3403, 0.9998], ["Ga", 0.3354, 0.6737, 0.9972], ["Ga", 0.3376, 0.1737, 0.0014], ["Ga", 0.5018, 0.5108, 0.9986], ["Ga", 0.675, 0.846, 0.9983], ["Ga", 0.5019, 0.0066, 0.9994], ["Ga", 0.6709, 0.3399, 0.0007], ["Ga", 0.8352, 0.6716, 0.0013], ["Ga", 0.8334, 0.1751, 0.0003], ["N", 0.1716, 0.6734, 0.0136], ["N", 0.3345, 0.0045, 0.0144], ["N", 0.1693, 0.1738, 0.0145], ["N", 0.3354, 0.5078, 0.0136], ["N", 0.5028, 0.8382, 0.0123], ["N", 0.5038, 0.3437, 0.013], ["N", 0.6683, 0.6743, 0.0136], ["N", 0.8374, 0.0099, 0.015], ["N", 0.6664, 0.1723, 0.015], ["N", 0.8357, 0.5053, 0.0152], ["N", 0.0014, 0.8354, 0.0153], ["N", 0.0036, 0.3409, 0.0135], ["Ga", 0.1679, 0.6675, 0.0569], ["Ga", 0.3338, 0.0002, 0.0574], ["Ga", 0.1672, 0.1682, 0.0576], ["Ga", 0.3339, 0.5016, 0.0569], ["Ga", 0.5002, 0.8335, 0.0562], ["Ga", 0.5011, 0.3354, 0.057], ["Ga", 0.6666, 0.6677, 0.0569], ["Ga", 0.8331, 0.001, 0.0577], ["Ga", 0.6665, 0.1671, 0.0576], ["Ga", 0.8339, 0.5005, 0.0577], ["Ga", 0.0004, 0.8329, 0.058], ["Ga", 0.0005, 0.3343, 0.057], ["N", 0.0, 0.5, 0.0716], ["N", 0.1667, 0.8333, 0.0716], ["N", 0.0, 0.0, 0.0716], ["N", 0.1667, 0.3333, 0.0716], ["N", 0.3333, 0.6667, 0.0716], ["N", 0.3333, 0.1667, 0.0716], ["N", 0.5, 0.5, 0.0716], ["N", 0.6667, 0.8333, 0.0716], ["N", 0.5, 0.0, 0.0716], ["N", 0.6667, 0.3333, 0.0716], ["N", 0.8333, 0.6667, 0.0716], ["N", 0.8333, 0.1667, 0.0716], ["Ga", 0.0, 0.5, 0.1149], ["Ga", 0.1667, 0.8333, 0.1149], ["Ga", 0.0, 0.0, 0.1149], ["Ga", 0.1667, 0.3333, 0.1149], ["Ga", 0.3333, 0.6667, 0.1149], ["Ga", 0.3333, 0.1667, 0.1149], ["Ga", 0.5, 0.5, 0.1149], ["Ga", 0.6667, 0.8333, 0.1149], ["Ga", 0.5, 0.0, 0.1149], ["Ga", 0.6667, 0.3333, 0.1149], ["Ga", 0.8333, 0.6667, 0.1149], ["Ga", 0.8333, 0.1667, 0.1149], ["N", 0.1667, 0.6667, 0.1291], ["N", 0.3333, 1.0, 0.1291], ["N", 0.1667, 0.1667, 0.1291], ["N", 0.3333, 0.5, 0.1291], ["N", 0.5, 0.8333, 0.1291], ["N", 0.5, 0.3333, 0.1291], ["N", 0.6667, 0.6667, 0.1291], ["N", 0.8333, 1.0, 0.1291], ["N", 0.6667, 0.1667, 0.1291], ["N", 0.8333, 0.5, 0.1291], ["N", 0.0, 0.8333, 0.1291], ["N", 1.0, 0.3333, 0.1291], ["Ga", 0.1667, 0.6667, 0.1724], ["Ga", 0.3333, 1.0, 0.1724], ["Ga", 0.1667, 0.1667, 0.1724], ["Ga", 0.3333, 0.5, 0.1724], ["Ga", 0.5, 0.8333, 0.1724], ["Ga", 0.5, 0.3333, 0.1724], ["Ga", 0.6667, 0.6667, 0.1724], ["Ga", 0.8333, 1.0, 0.1724], ["Ga", 0.6667, 0.1667, 0.1724], ["Ga", 0.8333, 0.5, 0.1724], ["Ga", 0.0, 0.8333, 0.1724], ["Ga", 1.0, 0.3333, 0.1724], ["N", 0.0, 0.5, 0.1865], ["N", 0.1667, 0.8333, 0.1865], ["N", 0.0, 0.0, 0.1865], ["N", 0.1667, 0.3333, 0.1865], ["N", 0.3333, 0.6667, 0.1865], ["N", 0.3333, 0.1667, 0.1865], ["N", 0.5, 0.5, 0.1865], ["N", 0.6667, 0.8333, 0.1865], ["N", 0.5, 0.0, 0.1865], ["N", 0.6667, 0.3333, 0.1865], ["N", 0.8333, 0.6667, 0.1865], ["N", 0.8333, 0.1667, 0.1865], ["Ga", 0.0, 0.5, 0.2298], ["Ga", 0.1667, 0.8333, 0.2298], ["Ga", 0.0, 0.0, 0.2298], ["Ga", 0.1667, 0.3333, 0.2298], ["Ga", 0.3333, 0.6667, 0.2298], ["Ga", 0.3333, 0.1667, 0.2298], ["Ga", 0.5, 0.5, 0.2298], ["Ga", 0.6667, 0.8333, 0.2298], ["Ga", 0.5, 0.0, 0.2298], ["Ga", 0.6667, 0.3333, 0.2298], ["Ga", 0.8333, 0.6667, 0.2298], ["Ga", 0.8333, 0.1667, 0.2298], ["N", 0.1667, 0.6667, 0.244], ["N", 0.3333, 1.0, 0.244], ["N", 0.1667, 0.1667, 0.244], ["N", 0.3333, 0.5, 0.244], ["N", 0.5, 0.8333, 0.244], ["N", 0.5, 0.3333, 0.244], ["N", 0.6667, 0.6667, 0.244], ["N", 0.8333, 1.0, 0.244], ["N", 0.6667, 0.1667, 0.244], ["N", 0.8333, 0.5, 0.244], ["N", 0.0, 0.8333, 0.244], ["N", 1.0, 0.3333, 0.244], ["H", 0.3333, 1.0, 0.2665], ["H", 0.1667, 0.1667, 0.2665], ["H", 0.3333, 0.5, 0.2665], ["H", 0.5, 0.8333, 0.2665], ["H", 0.6667, 0.6667, 0.2665], ["H", 0.6667, 0.1667, 0.2665], ["H", 0.8333, 0.5, 0.2665], ["H", 0.0, 0.8333, 0.2665], ["H", 1.0, 0.3333, 0.2665], ["O", 0.9726, 0.3669, 0.7927], ["Ta", 0.6517, 0.1583, 0.9331], ["O", 0.0132, 0.9911, 0.9624], ["O", 0.5809, 0.5806, 0.7122], ["Ta", 0.8776, 0.9332, 0.8571], ["Ta", 0.348, 0.2938, 0.7581], ["O", 0.5561, 0.3253, 0.7114], ["O", 0.5138, 0.0308, 0.9594], ["Ta", 0.5184, 0.1591, 0.6876], ["O", 0.0749, 0.0036, 0.8646], ["O", 0.8199, 0.3462, 0.9135], ["O", 0.1937, 0.5366, 0.7068], ["Ta", 0.1637, 0.659, 0.6798], ["O", 0.8687, 0.7908, 0.8343], ["Sm", 0.2092, 0.7436, 0.9218], ["O", 0.8315, 0.8819, 0.8969], ["O", 0.47, 0.7708, 0.7192], ["Sm", 0.891, 0.0673, 0.9316], ["Sm", 0.1774, 0.2439, 0.8754], ["O", 0.1719, 0.3205, 0.6639], ["O", 0.1329, 0.7972, 0.6599], ["O", 0.3753, 0.1723, 0.6582], ["O", 0.4138, 0.9029, 0.774], ["Sm", 0.9917, 0.3135, 0.69], ["O", 0.5402, 0.5647, 0.8497], ["O", 0.2232, 0.952, 0.9058], ["Ta", 0.9746, 0.7526, 0.8033], ["O", 0.3293, 0.1697, 0.9604], ["O", 0.2891, 0.3077, 0.7208], ["O", 0.4917, 0.5448, 0.9572], ["O", 0.4068, 0.0327, 0.8301], ["Ta", 0.6597, 0.4943, 0.6885], ["O", 0.2036, 0.3084, 0.7785], ["Sm", 0.6844, 0.7068, 0.9307], ["O", 0.5789, 0.7125, 0.7814], ["O", 0.4985, 0.4647, 0.7643], ["Ta", 0.9216, 0.9884, 0.7445], ["O", 0.0886, 0.0014, 0.7287], ["O", 0.3419, 0.0503, 0.7062], ["O", 0.7123, 0.5358, 0.9093], ["Ta", 0.5007, 0.211, 0.8124], ["O", 0.375, 0.1416, 0.7682], ["Sm", 0.4191, 0.5869, 0.6879], ["O", 0.5409, 0.2002, 0.9086], ["Ta", 0.502, 0.804, 0.7597], ["O", 0.1968, 0.3692, 0.833], ["Ta", 0.0472, 0.2583, 0.8068], ["O", 0.6161, 0.7935, 0.6624], ["Sm", 0.2593, 0.9365, 0.7465], ["O", 0.2628, 0.8214, 0.8662], ["O", 0.823, 0.1828, 0.9601], ["O", 0.9368, 0.1141, 0.7773], ["Ta", 0.9958, 0.4208, 0.8936], ["O", 0.9985, 0.5406, 0.9601], ["O", 0.6263, 0.3275, 0.8422], ["Sm", 0.2069, 0.1502, 0.6857], ["O", 0.8072, 0.6406, 0.6605], ["O", 0.3048, 0.6284, 0.7759], ["Ta", 0.2424, 0.9821, 0.8613], ["O", 0.6881, 0.9596, 0.752], ["O", 0.3563, 0.4, 0.9033], ["O", 0.9088, 0.8445, 0.7729], ["O", 0.6979, 0.3521, 0.9596], ["O", 0.9938, 0.6011, 0.9061], ["Sm", 0.4002, 0.5187, 0.806], ["Sm", 0.5349, 0.3619, 0.8849], ["O", 0.8287, 0.1513, 0.6626], ["O", 0.954, 0.3986, 0.8547], ["O", 0.6993, 0.0527, 0.9103], ["O", 0.3415, 0.1828, 0.8651], ["O", 0.3214, 0.6662, 0.9553], ["O", 0.3239, 0.6892, 0.6589], ["O", 0.0165, 0.9825, 0.6635], ["Sm", 0.7772, 0.1949, 0.7544], ["O", 0.1959, 0.3679, 0.9585], ["Sm", 0.1037, 0.5609, 0.7507], ["O", 0.6602, 0.3341, 0.6622], ["Sm", 0.9589, 0.7945, 0.6916], ["O", 0.5117, 0.486, 0.6604], ["O", 0.8124, 0.5793, 0.7903], ["Sm", 0.2683, 0.7798, 0.8165], ["O", 0.6347, 0.1263, 0.7142], ["O", 0.5264, 0.0206, 0.6619], ["O", 0.1967, 0.5354, 0.9054], ["O", 0.4959, 0.6869, 0.904], ["Sm", 0.6855, 0.9664, 0.6929], ["Sm", 0.8355, 0.4269, 0.8198], ["O", 0.0123, 0.5024, 0.6616], ["O", 0.7208, 0.8727, 0.9591], ["Ta", 0.8386, 0.5143, 0.9369], ["Ta", 0.18, 0.0294, 0.9406], ["O", 0.6788, 0.8767, 0.8499], ["O", 0.1125, 0.7546, 0.774], ["O", 0.1485, 0.9064, 0.8224], ["O", 0.0024, 0.2565, 0.899], ["O", 0.804, 0.84, 0.719], ["O", 0.1303, 0.7356, 0.7155], ["O", 0.3829, 0.6812, 0.8367], ["O", 0.1691, 0.8555, 0.9589], ["O", 0.4097, 0.313, 0.809], ["Ta", 0.3245, 0.5052, 0.9337], ["Ta", 0.5239, 0.7117, 0.863], ["O", 0.9317, 0.3769, 0.7315], ["O", 0.662, 0.2479, 0.7893], ["O", 0.8159, 0.5888, 0.7157], ["O", 0.1172, 0.1205, 0.916], ["O", 0.8202, 0.6535, 0.9601], ["Sm", 0.7126, 0.6428, 0.7536], ["O", 0.9532, 0.1212, 0.838], ["O", 0.0258, 0.6347, 0.8242], ["O", 0.9116, 0.1197, 0.7177]]}, "structure_after_r2scan": {"lattice_angstrom": [[9.567, 5.524, 0.0], [-9.567, 5.524, 0.0], [0.0, 0.0, 45.203]], "sites_fractional": [["Ga", 0.9982, 0.4963, 0.6183], ["Ga", 0.1634, 0.83, 0.6187], ["Ga", 0.997, 0.9938, 0.622], ["Ga", 0.1681, 0.3304, 0.6224], ["Ga", 0.3356, 0.6679, 0.6179], ["Ga", 0.3397, 0.1656, 0.6179], ["Ga", 0.503, 0.495, 0.6195], ["Ga", 0.661, 0.8231, 0.6219], ["Ga", 0.5006, 0.9968, 0.6203], ["Ga", 0.6659, 0.3286, 0.6203], ["Ga", 0.8279, 0.6596, 0.6192], ["Ga", 0.8275, 0.1565, 0.6213], ["N", 0.1654, 0.6629, 0.6053], ["N", 0.3322, 0.9938, 0.6058], ["N", 0.1668, 0.1632, 0.6075], ["N", 0.3339, 0.4976, 0.6073], ["N", 0.5004, 0.8325, 0.6056], ["N", 0.5038, 0.3318, 0.6045], ["N", 0.6648, 0.6621, 0.6053], ["N", 0.8306, 0.9918, 0.6071], ["N", 0.6663, 0.1638, 0.606], ["N", 0.8322, 0.4948, 0.6059], ["N", 0.9959, 0.828, 0.6062], ["N", 0.9992, 0.3277, 0.6077], ["Ga", 0.1665, 0.6664, 0.5625], ["Ga", 0.3338, 0.9991, 0.5629], ["Ga", 0.166, 0.1661, 0.5639], ["Ga", 0.3333, 0.4991, 0.5635], ["Ga", 0.5011, 0.8341, 0.563], ["Ga", 0.5012, 0.3337, 0.5624], ["Ga", 0.6664, 0.6668, 0.5629], ["Ga", 0.8328, 0.9984, 0.564], ["Ga", 0.6669, 0.1666, 0.5633], ["Ga", 0.8326, 0.4992, 0.5629], ["Ga", 0.999, 0.8331, 0.5632], ["Ga", 0.9998, 0.3318, 0.5638], ["N", 0.0, 0.5, 0.5491], ["N", 0.1667, 0.8333, 0.5491], ["N", 0.0, 0.0, 0.5491], ["N", 0.1667, 0.3333, 0.5491], ["N", 0.3333, 0.6667, 0.5491], ["N", 0.3333, 0.1667, 0.5491], ["N", 0.5, 0.5, 0.5491], ["N", 0.6667, 0.8333, 0.5491], ["N", 0.5, 0.0, 0.5491], ["N", 0.6667, 0.3333, 0.5491], ["N", 0.8333, 0.6667, 0.5491], ["N", 0.8333, 0.1667, 0.5491], ["Ga", 0.0, 0.5, 0.5058], ["Ga", 0.1667, 0.8333, 0.5058], ["Ga", 0.0, 0.0, 0.5058], ["Ga", 0.1667, 0.3333, 0.5058], ["Ga", 0.3333, 0.6667, 0.5058], ["Ga", 0.3333, 0.1667, 0.5058], ["Ga", 0.5, 0.5, 0.5058], ["Ga", 0.6667, 0.8333, 0.5058], ["Ga", 0.5, 0.0, 0.5058], ["Ga", 0.6667, 0.3333, 0.5058], ["Ga", 0.8333, 0.6667, 0.5058], ["Ga", 0.8333, 0.1667, 0.5058], ["N", 0.1667, 0.6667, 0.4916], ["N", 0.3333, 1.0, 0.4916], ["N", 0.1667, 0.1667, 0.4916], ["N", 0.3333, 0.5, 0.4916], ["N", 0.5, 0.8333, 0.4916], ["N", 0.5, 0.3333, 0.4916], ["N", 0.6667, 0.6667, 0.4916], ["N", 0.8333, 1.0, 0.4916], ["N", 0.6667, 0.1667, 0.4916], ["N", 0.8333, 0.5, 0.4916], ["N", 0.0, 0.8333, 0.4916], ["N", 1.0, 0.3333, 0.4916], ["Ga", 0.1667, 0.6667, 0.4483], ["Ga", 0.3333, 1.0, 0.4483], ["Ga", 0.1667, 0.1667, 0.4483], ["Ga", 0.3333, 0.5, 0.4483], ["Ga", 0.5, 0.8333, 0.4483], ["Ga", 0.5, 0.3333, 0.4483], ["Ga", 0.6667, 0.6667, 0.4483], ["Ga", 0.8333, 1.0, 0.4483], ["Ga", 0.6667, 0.1667, 0.4483], ["Ga", 0.8333, 0.5, 0.4483], ["Ga", 0.0, 0.8333, 0.4483], ["Ga", 1.0, 0.3333, 0.4483], ["N", 0.0, 0.5, 0.4342], ["N", 0.1667, 0.8333, 0.4342], ["N", 0.0, 0.0, 0.4342], ["N", 0.1667, 0.3333, 0.4342], ["N", 0.3333, 0.6667, 0.4342], ["N", 0.3333, 0.1667, 0.4342], ["N", 0.5, 0.5, 0.4342], ["N", 0.6667, 0.8333, 0.4342], ["N", 0.5, 0.0, 0.4342], ["N", 0.6667, 0.3333, 0.4342], ["N", 0.8333, 0.6667, 0.4342], ["N", 0.8333, 0.1667, 0.4342], ["Ga", 0.0, 0.5, 0.3909], ["Ga", 0.1667, 0.8333, 0.3909], ["Ga", 0.0, 0.0, 0.3909], ["Ga", 0.1667, 0.3333, 0.3909], ["Ga", 0.3333, 0.6667, 0.3909], ["Ga", 0.3333, 0.1667, 0.3909], ["Ga", 0.5, 0.5, 0.3909], ["Ga", 0.6667, 0.8333, 0.3909], ["Ga", 0.5, 0.0, 0.3909], ["Ga", 0.6667, 0.3333, 0.3909], ["Ga", 0.8333, 0.6667, 0.3909], ["Ga", 0.8333, 0.1667, 0.3909], ["N", 0.1667, 0.6667, 0.3767], ["N", 0.3333, 1.0, 0.3767], ["N", 0.1667, 0.1667, 0.3767], ["N", 0.3333, 0.5, 0.3767], ["N", 0.5, 0.8333, 0.3767], ["N", 0.5, 0.3333, 0.3767], ["N", 0.6667, 0.6667, 0.3767], ["N", 0.8333, 1.0, 0.3767], ["N", 0.6667, 0.1667, 0.3767], ["N", 0.8333, 0.5, 0.3767], ["N", 0.0, 0.8333, 0.3767], ["N", 1.0, 0.3333, 0.3767], ["H", 0.3333, 1.0, 0.3542], ["H", 0.1667, 0.1667, 0.3542], ["H", 0.3333, 0.5, 0.3542], ["H", 0.5, 0.8333, 0.3542], ["H", 0.6667, 0.6667, 0.3542], ["H", 0.6667, 0.1667, 0.3542], ["H", 0.8333, 0.5, 0.3542], ["H", 0.0, 0.8333, 0.3542], ["H", 1.0, 0.3333, 0.3542], ["Ga", 0.0018, 0.5058, 0.0004], ["Ga", 0.1667, 0.8362, 0.0004], ["Ga", 1.0, 0.0003, 0.0037], ["Ga", 0.1673, 0.3374, 0.0006], ["Ga", 0.3339, 0.6708, 0.9982], ["Ga", 0.3366, 0.1719, 0.0019], ["Ga", 0.499, 0.5071, 0.9994], ["Ga", 0.6732, 0.8436, 0.9997], ["Ga", 0.4998, 0.0037, 0.0003], ["Ga", 0.6693, 0.3378, 0.001], ["Ga", 0.834, 0.6691, 0.002], ["Ga", 0.831, 0.1732, 0.0008], ["N", 0.1702, 0.6718, 0.014], ["N", 0.3334, 0.0031, 0.0149], ["N", 0.1684, 0.1718, 0.0149], ["N", 0.3332, 0.5049, 0.0142], ["N", 0.5011, 0.8358, 0.0131], ["N", 0.5027, 0.3416, 0.0135], ["N", 0.6665, 0.6713, 0.014], ["N", 0.8372, 0.0091, 0.0154], ["N", 0.6645, 0.1703, 0.0154], ["N", 0.8345, 0.5028, 0.0155], ["N", 0.0003, 0.833, 0.0157], ["N", 0.0016, 0.3386, 0.0139], ["Ga", 0.1676, 0.6674, 0.0571], ["Ga", 0.3335, 1.0, 0.0576], ["Ga", 0.1671, 0.168, 0.0579], ["Ga", 0.3335, 0.5011, 0.0572], ["Ga", 0.4998, 0.8332, 0.0567], ["Ga", 0.5009, 0.3351, 0.0572], ["Ga", 0.6663, 0.6672, 0.0572], ["Ga", 0.8333, 0.0011, 0.0579], ["Ga", 0.6662, 0.1669, 0.0578], ["Ga", 0.8336, 0.5001, 0.0579], ["Ga", 0.0003, 0.8326, 0.0582], ["Ga", 0.0002, 0.334, 0.0572], ["N", 0.0, 0.5, 0.0716], ["N", 0.1667, 0.8333, 0.0716], ["N", 0.0, 0.0, 0.0716], ["N", 0.1667, 0.3333, 0.0716], ["N", 0.3333, 0.6667, 0.0716], ["N", 0.3333, 0.1667, 0.0716], ["N", 0.5, 0.5, 0.0716], ["N", 0.6667, 0.8333, 0.0716], ["N", 0.5, 0.0, 0.0716], ["N", 0.6667, 0.3333, 0.0716], ["N", 0.8333, 0.6667, 0.0716], ["N", 0.8333, 0.1667, 0.0716], ["Ga", 0.0, 0.5, 0.1149], ["Ga", 0.1667, 0.8333, 0.1149], ["Ga", 0.0, 0.0, 0.1149], ["Ga", 0.1667, 0.3333, 0.1149], ["Ga", 0.3333, 0.6667, 0.1149], ["Ga", 0.3333, 0.1667, 0.1149], ["Ga", 0.5, 0.5, 0.1149], ["Ga", 0.6667, 0.8333, 0.1149], ["Ga", 0.5, 0.0, 0.1149], ["Ga", 0.6667, 0.3333, 0.1149], ["Ga", 0.8333, 0.6667, 0.1149], ["Ga", 0.8333, 0.1667, 0.1149], ["N", 0.1667, 0.6667, 0.1291], ["N", 0.3333, 1.0, 0.1291], ["N", 0.1667, 0.1667, 0.1291], ["N", 0.3333, 0.5, 0.1291], ["N", 0.5, 0.8333, 0.1291], ["N", 0.5, 0.3333, 0.1291], ["N", 0.6667, 0.6667, 0.1291], ["N", 0.8333, 1.0, 0.1291], ["N", 0.6667, 0.1667, 0.1291], ["N", 0.8333, 0.5, 0.1291], ["N", 0.0, 0.8333, 0.1291], ["N", 1.0, 0.3333, 0.1291], ["Ga", 0.1667, 0.6667, 0.1724], ["Ga", 0.3333, 1.0, 0.1724], ["Ga", 0.1667, 0.1667, 0.1724], ["Ga", 0.3333, 0.5, 0.1724], ["Ga", 0.5, 0.8333, 0.1724], ["Ga", 0.5, 0.3333, 0.1724], ["Ga", 0.6667, 0.6667, 0.1724], ["Ga", 0.8333, 1.0, 0.1724], ["Ga", 0.6667, 0.1667, 0.1724], ["Ga", 0.8333, 0.5, 0.1724], ["Ga", 0.0, 0.8333, 0.1724], ["Ga", 1.0, 0.3333, 0.1724], ["N", 0.0, 0.5, 0.1865], ["N", 0.1667, 0.8333, 0.1865], ["N", 0.0, 0.0, 0.1865], ["N", 0.1667, 0.3333, 0.1865], ["N", 0.3333, 0.6667, 0.1865], ["N", 0.3333, 0.1667, 0.1865], ["N", 0.5, 0.5, 0.1865], ["N", 0.6667, 0.8333, 0.1865], ["N", 0.5, 0.0, 0.1865], ["N", 0.6667, 0.3333, 0.1865], ["N", 0.8333, 0.6667, 0.1865], ["N", 0.8333, 0.1667, 0.1865], ["Ga", 0.0, 0.5, 0.2298], ["Ga", 0.1667, 0.8333, 0.2298], ["Ga", 0.0, 0.0, 0.2298], ["Ga", 0.1667, 0.3333, 0.2298], ["Ga", 0.3333, 0.6667, 0.2298], ["Ga", 0.3333, 0.1667, 0.2298], ["Ga", 0.5, 0.5, 0.2298], ["Ga", 0.6667, 0.8333, 0.2298], ["Ga", 0.5, 0.0, 0.2298], ["Ga", 0.6667, 0.3333, 0.2298], ["Ga", 0.8333, 0.6667, 0.2298], ["Ga", 0.8333, 0.1667, 0.2298], ["N", 0.1667, 0.6667, 0.244], ["N", 0.3333, 1.0, 0.244], ["N", 0.1667, 0.1667, 0.244], ["N", 0.3333, 0.5, 0.244], ["N", 0.5, 0.8333, 0.244], ["N", 0.5, 0.3333, 0.244], ["N", 0.6667, 0.6667, 0.244], ["N", 0.8333, 1.0, 0.244], ["N", 0.6667, 0.1667, 0.244], ["N", 0.8333, 0.5, 0.244], ["N", 0.0, 0.8333, 0.244], ["N", 1.0, 0.3333, 0.244], ["H", 0.3333, 1.0, 0.2665], ["H", 0.1667, 0.1667, 0.2665], ["H", 0.3333, 0.5, 0.2665], ["H", 0.5, 0.8333, 0.2665], ["H", 0.6667, 0.6667, 0.2665], ["H", 0.6667, 0.1667, 0.2665], ["H", 0.8333, 0.5, 0.2665], ["H", 0.0, 0.8333, 0.2665], ["H", 1.0, 0.3333, 0.2665], ["O", 0.9512, 0.3572, 0.7927], ["Ta", 0.6432, 0.1487, 0.9339], ["O", 0.0126, 0.9849, 0.9634], ["O", 0.5802, 0.5753, 0.7112], ["Ta", 0.867, 0.9252, 0.8567], ["Ta", 0.3327, 0.2898, 0.7593], ["O", 0.5511, 0.3186, 0.7102], ["O", 0.5072, 0.0192, 0.9603], ["Ta", 0.5123, 0.1525, 0.6862], ["O", 0.0628, 0.9931, 0.8665], ["O", 0.8096, 0.3377, 0.9138], ["O", 0.1736, 0.527, 0.7077], ["Ta", 0.1644, 0.6588, 0.6798], ["O", 0.8573, 0.7798, 0.8351], ["Sm", 0.2157, 0.7441, 0.921], ["O", 0.8163, 0.8711, 0.8963], ["O", 0.4507, 0.7518, 0.72], ["Sm", 0.888, 0.0617, 0.9324], ["Sm", 0.1668, 0.2397, 0.8743], ["O", 0.1771, 0.332, 0.6639], ["O", 0.1418, 0.801, 0.6594], ["O", 0.3744, 0.173, 0.6573], ["O", 0.4245, 0.9099, 0.7747], ["Sm", 0.9746, 0.3101, 0.6897], ["O", 0.538, 0.568, 0.8527], ["O", 0.2197, 0.9524, 0.9066], ["Ta", 0.9695, 0.7518, 0.8037], ["O", 0.3298, 0.1703, 0.9611], ["O", 0.2929, 0.3231, 0.7209], ["O", 0.4819, 0.5308, 0.9582], ["O", 0.395, 0.0233, 0.8307], ["Ta", 0.6582, 0.4878, 0.6878], ["O", 0.1837, 0.3047, 0.7775], ["Sm", 0.6752, 0.699, 0.9314], ["O", 0.5713, 0.7096, 0.7829], ["O", 0.4866, 0.4576, 0.7655], ["Ta", 0.9189, 0.989, 0.7454], ["O", 0.0955, 0.0169, 0.7321], ["O", 0.3333, 0.0459, 0.7041], ["O", 0.7162, 0.5339, 0.9099], ["Ta", 0.4789, 0.2031, 0.814], ["O", 0.3721, 0.1452, 0.7689], ["Sm", 0.3886, 0.5452, 0.6901], ["O", 0.5254, 0.1825, 0.9102], ["Ta", 0.4927, 0.7951, 0.7599], ["O", 0.1805, 0.3718, 0.8323], ["Ta", 0.0326, 0.255, 0.8067], ["O", 0.6214, 0.7865, 0.6606], ["Sm", 0.2653, 0.9373, 0.7462], ["O", 0.2535, 0.8154, 0.8678], ["O", 0.8147, 0.1796, 0.9608], ["O", 0.9186, 0.1062, 0.7782], ["Ta", 0.987, 0.4132, 0.8942], ["O", 0.9951, 0.5305, 0.9606], ["O", 0.605, 0.3244, 0.843], ["Sm", 0.2022, 0.1509, 0.6858], ["O", 0.8054, 0.6328, 0.6596], ["O", 0.2981, 0.6313, 0.7774], ["Ta", 0.231, 0.975, 0.8624], ["O", 0.6812, 0.9434, 0.7502], ["O", 0.3496, 0.3953, 0.9044], ["O", 0.9053, 0.8456, 0.7743], ["O", 0.6907, 0.3467, 0.9601], ["O", 0.9894, 0.5932, 0.9068], ["Sm", 0.393, 0.517, 0.8081], ["Sm", 0.5276, 0.3564, 0.8878], ["O", 0.8188, 0.1404, 0.6613], ["O", 0.9501, 0.3917, 0.8552], ["O", 0.6864, 0.0413, 0.9108], ["O", 0.3332, 0.1741, 0.8643], ["O", 0.3181, 0.6576, 0.9566], ["O", 0.322, 0.6782, 0.6595], ["O", 0.0101, 0.9822, 0.6626], ["Sm", 0.7534, 0.1807, 0.7563], ["O", 0.1843, 0.3573, 0.9593], ["Sm", 0.0819, 0.553, 0.7519], ["O", 0.6616, 0.327, 0.6617], ["Sm", 0.958, 0.7901, 0.6913], ["O", 0.509, 0.4753, 0.6597], ["O", 0.8105, 0.5767, 0.7898], ["Sm", 0.2648, 0.7764, 0.8168], ["O", 0.6165, 0.1111, 0.7142], ["O", 0.5181, 0.0128, 0.6609], ["O", 0.1871, 0.5211, 0.9063], ["O", 0.4807, 0.6848, 0.9059], ["Sm", 0.6782, 0.9509, 0.6929], ["Sm", 0.8196, 0.422, 0.8217], ["O", 0.0106, 0.5089, 0.6607], ["O", 0.7177, 0.8689, 0.9608], ["Ta", 0.8364, 0.5085, 0.9379], ["Ta", 0.1802, 0.029, 0.9416], ["O", 0.6728, 0.8788, 0.8492], ["O", 0.1061, 0.7572, 0.7741], ["O", 0.1373, 0.9043, 0.8234], ["O", 0.9892, 0.2471, 0.8994], ["O", 0.8087, 0.8377, 0.7194], ["O", 0.1259, 0.7343, 0.7151], ["O", 0.3759, 0.6778, 0.8402], ["O", 0.1697, 0.8546, 0.9596], ["O", 0.3784, 0.298, 0.8096], ["Ta", 0.3145, 0.4957, 0.9351], ["Ta", 0.5213, 0.7158, 0.8652], ["O", 0.9062, 0.3655, 0.7319], ["O", 0.6398, 0.2408, 0.7914], ["O", 0.8131, 0.5791, 0.7152], ["O", 0.1177, 0.1209, 0.9172], ["O", 0.8196, 0.6478, 0.9612], ["Sm", 0.7067, 0.6396, 0.7537], ["O", 0.9497, 0.1151, 0.838], ["O", 0.0213, 0.6328, 0.8243], ["O", 0.9107, 0.1162, 0.7177]]}, "definitions": "The barrier for holes is the channel's valence edge less the insulator's, and that for electrons is the insulator's conduction edge less the channel's. By our own rule, the glass's valence edge passes over one filled level for every 20 anions, which in oxides usually puts it 0.2 to 0.7 eV under the highest, and with nitrogen can put it further. Its conduction edge passes over up to as many empty levels that are spread over fewer than ten atoms.", "notes_on_the_results": {"known_limit": "Against 12 measured cases on GaN and SiC, ten of this method's conduction edges were within about 0.8 eV, as often high as low. MgO's was about 3 eV too low, and that of an oxide of Al and Ti 1.5 eV too high. So a change in the barrier for electrons between insulators was no better than predicting none. Where our DFT code holds a lanthanide's 4f shell in the core, it uses pslibrary's PAW files with an added f projector. That projector was set by agreement with VASP, so a repeat in VASP isn't wholly independent. "}, "run_times": ["r²SCAN and HSE06 on the channel's crystal in our DFT code (4 atoms): 11 s on 16 vCPUs (Intel Xeon).", "melt, quench and vibrations of the glass with PET-MAD, 6 runs (96 atoms): 1,898 to 2,671 s each on 4 vCPUs (AMD EPYC, Intel Xeon).", "r²SCAN relaxation of the glass in our DFT code, 6 runs (96 atoms): 141 to 667 s each on 16 vCPUs (AMD EPYC, Intel Xeon).", "levels of the glass in our DFT code, once with HSE06 and twice with dielectric-dependent PBE0, 6 runs (96 atoms): 195 to 432 s each on 16 vCPUs (AMD EPYC, Intel Xeon).", "melt and quench of the insulator on the channel with PET-MAD, 10 runs (279 atoms): 646 to 1,479 s each on 16 vCPUs (AMD EPYC, Intel Xeon).", "r²SCAN relaxation of the stack in our DFT code, 10 runs (369 atoms): 610 to 1,834 s each on 16 vCPUs (AMD EPYC, Intel Xeon)."]}